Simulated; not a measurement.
{"material": "amorphous SiO₂/largely crystalline HfO₂ with an oxide layer of 50% Ac and 50% Hg", "family": "dipole layers between amorphous silica and largely crystalline hafnia", "design": {"dopant": "Hg", "codopant": "Ac", "share": 50}, "added_cations_1e14_per_cm2": {"Ac": 3.63, "Hg": 3.63}, "method": "Learned potentials made this structure. NEP89 quenched the two films, and PET-MAD relaxed them, and then, with every mass set to 25 u, melted the middle of the stack at 5000 K, held it at 3200 K for 4.5 ps, cooled it to 1400 K in 9 ps and then to 100 K, and relaxed it. r²SCAN at 500 eV (PAW, Γ point, dipole correction) then relaxed it for up to 12 steps, towards 0.12 eV/Å. Atoms tagged 0 stayed where the potentials put them, and those tagged 2 moved as one body. The undoped stacks' and crystalline oxides' values were calculated beforehand in the DFT code, with the same PAW files. A threshold shift is the vacuum step of a blank, which is the same stack with a layer of HfO₂, less this stack's.", "check_against_measurements": "This method missed its check: for six elements, differences between mean shifts were 0.32 V off, where 0.25 was allowed and predicting no change gives 0.44. That supports a large change's direction, and not its size. The other quantities are unchecked. No measured shift was compared for Ac. No measured shift was compared for Hg.", "limits": "There is no silicon channel, gate metal or fixed charge, and the layer was put at the interface by hand. The potentials have no explicit long-range electrostatics. PET-MAD's energies favour large dipoles more than r²SCAN's do, so it probably exaggerates differences between layers. The slab's free faces can set its gap. The melt's height is fixed by an assumed volume for each oxide, which the added thickness mostly repeats.", "note": "This is one small glass. Its step scatters from glass to glass by 0.6 to 1.2 V, depending on the layer, so only the mean of many is a prediction. A state's shares are as the DFT code divides it among the atoms, and another division would give other shares.", "zero_of_the_shifts": "The blank only adds HfO₂ to HfO₂, which should shift nothing, yet its vacuum step lies 0.26 ± 0.05 V from that of the stack with no layer, for an unknown cause. So the zero of these shifts is unsure by about that much, and those from the blank were mostly more negative than the measured ones.", "r2SCAN": {"vacuum_step_hafnia_less_silica_eV": -1.083, "slab_gap_eV": 0.795, "highest_filled_state_shares": {"O": 0.94, "Si": 0.0, "Hf": 0.03, "Ac": 0.02, "Hg": 0.01}, "lowest_empty_state_shares": {"O": 0.72, "Si": 0.0, "Hf": 0.03, "Ac": 0.01, "Hg": 0.24}, "threshold_shift_V": -0.299, "largest_force_left_eV_per_angstrom": 0.351, "dopants": {"Ac": {"effective_coordination_number": 5.11, "oxygen_bond_angstrom": 2.483, "share_of_its_oxygens_on_Si": 0.42, "share_of_its_oxygens_on_Hf": 0.53}, "Hg": {"effective_coordination_number": 2.13, "oxygen_bond_angstrom": 2.069, "share_of_its_oxygens_on_Si": 0.29, "share_of_its_oxygens_on_Hf": 0.57}}, "Si_O_Si_bridges": 44, "oxygens_on_one_Si": 8, "O_O_bonds": 0}, "structure_from_the_learned_potentials": {"cell_angstrom": [10.5, 10.5, 30.0], "elements": "O O O O O O O O Si O Si O O O Si O Si O O Si O Si O O Si Si Si O O O Si O O O Si O Si O O O Si O O O O O O O O Si Si Si Si O Si O O O O Si O O Si O Si O Si O O O Si Si Hf O O Hf Hf O O O O Hf O O O O O Hf O Hf O O O O Hf O O Hf O Hf O Hf O O O O O O Hf O O O O Hf Hf Hf O Hf O O Hf O O O Hf O Hf O O O Hf Hf O O Hf O Hf O O O Hf O Hf O Ac Hg O O O Hg Ac O Ac O Hg Hg O O Ac O O O", "tags": "001010101101101100101000000111100101010101101000101000101111001110101011212122221212212111121121211212122211222212112122112122122122112111121211111111111111111111", "positions_angstrom": [[5.346, 7.885, 5.747], [6.791, 5.822, 6.148], [8.36, 10.132, 10.676], [0.037, 2.566, 6.963], [5.91, 6.272, 12.099], [3.437, 4.273, 8.382], [7.656, 4.411, 12.723], [1.665, 0.792, 5.995], [3.476, 9.032, 11.386], [6.824, 1.798, 10.398], [1.586, 2.216, 6.757], [7.316, 5.136, 10.142], [9.86, 4.5, 10.024], [2.336, 8.826, 7.493], [8.082, 0.956, 9.742], [2.493, 5.637, 11.46], [7.77, 0.373, 6.596], [4.191, 5.452, 6.123], [5.446, 3.881, 11.368], [1.474, 7.513, 7.97], [5.066, 1.555, 12.382], [8.383, 5.905, 6.417], [7.542, 0.557, 8.191], [5.347, 9.317, 7.943], [9.937, 8.491, 6.207], [5.214, 8.133, 9.058], [2.143, 9.734, 6.132], [1.569, 3.161, 10.068], [4.78, 8.6, 12.271], [3.869, 8.556, 9.875], [10.276, 7.561, 13.352], [5.153, 6.782, 8.143], [8.458, 3.424, 8.282], [2.608, 2.419, 12.858], [2.932, 2.97, 9.197], [3.123, 0.072, 11.684], [5.375, 6.476, 6.546], [7.417, 8.352, 12.479], [8.534, 5.994, 8.042], [2.142, 8.249, 11.771], [9.028, 3.075, 6.784], [7.838, 0.361, 13.153], [0.047, 2.934, 12.072], [8.937, 9.77, 6.296], [0.107, 6.774, 11.943], [9.098, 7.178, 5.67], [3.725, 9.862, 5.691], [1.899, 6.135, 7.19], [9.509, 1.818, 9.952], [8.52, 4.809, 9.152], [6.106, 7.828, 11.757], [2.922, 4.879, 6.951], [5.168, 9.394, 6.315], [10.449, 7.977, 7.661], [8.363, 9.669, 12.274], [0.84, 8.941, 5.428], [6.364, 8.027, 10.159], [0.874, 4.062, 14.256], [9.759, 9.064, 12.898], [1.096, 2.745, 13.378], [6.382, 10.398, 5.882], [2.355, 1.893, 8.143], [1.518, 6.88, 11.126], [4.162, 2.239, 9.94], [5.394, 2.324, 10.988], [8.192, 1.866, 6.088], [3.582, 1.082, 12.904], [2.261, 3.598, 6.159], [1.435, 7.123, 9.53], [8.988, 4.465, 5.932], [0.0, 3.06, 10.455], [6.654, 4.912, 11.607], [4.003, 2.437, 24.147], [1.033, 7.778, 14.353], [2.714, 4.19, 24.517], [5.543, 7.616, 19.29], [1.338, 4.188, 23.047], [0.216, 9.439, 22.75], [7.996, 5.932, 22.556], [7.99, 9.434, 22.556], [4.684, 3.047, 17.9], [4.0, 9.437, 24.148], [10.247, 0.902, 16.951], [5.469, 5.938, 22.749], [5.154, 7.687, 24.568], [9.319, 4.218, 20.699], [2.742, 9.437, 22.564], [5.563, 4.297, 19.102], [1.58, 5.892, 18.791], [0.267, 4.206, 19.254], [4.07, 0.837, 20.031], [7.96, 7.686, 24.508], [7.219, 0.71, 20.85], [8.027, 3.297, 15.752], [1.337, 7.69, 23.049], [1.559, 7.602, 20.882], [2.709, 0.687, 24.519], [3.089, 9.463, 20.332], [4.089, 7.661, 20.743], [4.006, 5.937, 24.145], [10.184, 3.849, 17.355], [6.589, 4.188, 23.042], [1.628, 0.698, 20.864], [10.4, 7.69, 24.572], [5.156, 4.187, 24.57], [2.712, 7.69, 24.52], [9.784, 9.805, 19.41], [9.65, 6.004, 18.952], [9.248, 9.437, 24.14], [2.746, 5.941, 22.564], [0.218, 2.439, 22.751], [5.464, 9.439, 22.752], [1.586, 4.258, 20.941], [9.25, 2.438, 24.14], [8.708, 2.296, 17.288], [0.852, 0.714, 18.649], [5.152, 0.688, 24.572], [2.93, 2.425, 20.477], [7.959, 0.69, 24.505], [10.399, 0.688, 24.569], [0.218, 7.813, 19.269], [1.693, 9.295, 18.948], [7.962, 4.19, 24.518], [6.774, 7.662, 20.953], [6.582, 0.689, 23.04], [7.992, 2.446, 22.557], [8.089, 9.376, 20.388], [0.221, 5.94, 22.756], [10.403, 4.186, 24.571], [7.058, 8.931, 18.76], [1.335, 0.688, 23.047], [9.25, 5.936, 24.143], [9.693, 2.076, 19.306], [6.771, 4.168, 20.9], [6.584, 7.689, 23.039], [4.357, 5.985, 18.779], [2.916, 5.937, 20.345], [4.099, 4.118, 20.511], [4.364, 9.12, 18.674], [2.744, 2.435, 22.565], [8.22, 5.955, 20.397], [5.466, 2.439, 22.751], [8.106, 2.547, 20.46], [10.304, 8.071, 17.158], [8.516, 2.443, 13.71], [7.427, 5.933, 14.854], [2.418, 0.553, 17.234], [9.325, 6.618, 14.3], [2.965, 5.677, 15.506], [5.034, 5.675, 15.68], [0.562, 5.772, 16.096], [7.472, 0.623, 16.851], [4.872, 0.765, 17.589], [7.252, 2.915, 18.675], [8.671, 9.403, 16.951], [2.779, 5.607, 13.464], [6.857, 5.95, 18.89], [0.418, 1.463, 14.089], [1.383, 10.148, 15.335], [9.28, 7.698, 20.721], [3.488, 0.404, 14.341], [1.715, 2.613, 18.929]]}, "structure_after_r2SCAN": {"cell_angstrom": [10.5, 10.5, 30.0], "elements": "O O O O O O O O Si O Si O O O Si O Si O O Si O Si O O Si Si Si O O O Si O O O Si O Si O O O Si O O O O O O O O Si Si Si Si O Si O O O O Si O O Si O Si O Si O O O Si Si Hf O O Hf Hf O O O O Hf O O O O O Hf O Hf O O O O Hf O O Hf O Hf O Hf O O O O O O Hf O O O O Hf Hf Hf O Hf O O Hf O O O Hf O Hf O O O Hf Hf O O Hf O Hf O O O Hf O Hf O Ac Hg O O O Hg Ac O Ac O Hg Hg O O Ac O O O", "tags": "001010101101101100101000000111100101010101101000101000101111001110101011212122221212212111121121211212122211222212112122112122122122112111121211111111111111111111", "positions_angstrom": [[5.346, 7.885, 5.747], [6.791, 5.822, 6.148], [8.365, 10.194, 10.723], [0.037, 2.566, 6.963], [5.862, 6.343, 12.031], [3.437, 4.273, 8.382], [7.589, 4.522, 12.748], [1.665, 0.792, 5.995], [3.532, 9.073, 11.393], [6.88, 1.88, 10.362], [1.586, 2.216, 6.757], [7.317, 5.161, 10.133], [9.84, 4.476, 10.055], [2.336, 8.826, 7.493], [8.104, 0.972, 9.722], [2.593, 5.657, 11.427], [7.77, 0.373, 6.596], [4.191, 5.452, 6.123], [5.429, 3.931, 11.317], [1.474, 7.513, 7.97], [5.172, 1.6, 12.328], [8.383, 5.905, 6.417], [7.542, 0.557, 8.191], [5.347, 9.317, 7.943], [9.937, 8.491, 6.207], [5.214, 8.133, 9.058], [2.143, 9.734, 6.132], [1.583, 3.195, 10.058], [4.866, 8.713, 12.262], [3.891, 8.583, 9.886], [10.326, 7.549, 13.283], [5.153, 6.782, 8.143], [8.458, 3.424, 8.282], [2.695, 2.433, 12.875], [2.932, 2.97, 9.197], [3.156, 0.101, 11.739], [5.375, 6.476, 6.546], [7.492, 8.34, 12.447], [8.534, 5.994, 8.042], [2.225, 8.248, 11.794], [9.028, 3.075, 6.784], [7.913, 0.304, 13.279], [0.097, 2.806, 12.031], [8.937, 9.77, 6.296], [0.169, 6.764, 11.886], [9.098, 7.178, 5.67], [3.725, 9.862, 5.691], [1.899, 6.135, 7.19], [9.548, 1.802, 9.889], [8.52, 4.809, 9.152], [6.152, 7.889, 11.725], [2.922, 4.879, 6.951], [5.168, 9.394, 6.315], [10.449, 7.977, 7.661], [8.423, 9.678, 12.304], [0.84, 8.941, 5.428], [6.399, 8.079, 10.128], [0.926, 4.156, 14.082], [9.857, 9.072, 12.844], [1.166, 2.755, 13.348], [6.382, 10.398, 5.882], [2.355, 1.893, 8.143], [1.602, 6.889, 11.115], [4.176, 2.232, 9.918], [5.43, 2.378, 10.925], [8.192, 1.866, 6.088], [3.712, 1.136, 12.896], [2.261, 3.598, 6.159], [1.481, 7.149, 9.531], [8.988, 4.465, 5.932], [0.021, 3.038, 10.424], [6.618, 4.978, 11.584], [4.72, 2.224, 24.026], [1.098, 7.686, 14.279], [3.431, 3.977, 24.396], [6.185, 7.354, 19.109], [2.055, 3.976, 22.926], [0.932, 9.227, 22.63], [8.712, 5.72, 22.436], [8.707, 9.221, 22.435], [5.096, 2.687, 18.228], [4.717, 9.224, 24.027], [10.549, 0.471, 16.811], [6.186, 5.725, 22.628], [5.871, 7.474, 24.447], [10.025, 3.996, 20.521], [3.459, 9.225, 22.444], [6.208, 4.077, 19.078], [2.204, 5.74, 18.769], [0.998, 4.026, 19.136], [4.684, 0.545, 19.901], [8.677, 7.473, 24.388], [7.919, 0.468, 20.712], [8.452, 3.236, 15.739], [2.054, 7.477, 22.928], [2.272, 7.401, 20.804], [3.426, 0.475, 24.398], [3.768, 9.225, 20.242], [4.81, 7.444, 20.589], [4.722, 5.724, 24.024], [10.819, 3.557, 17.26], [7.306, 3.976, 22.921], [2.285, 0.49, 20.716], [11.117, 7.477, 24.451], [5.873, 3.975, 24.449], [3.429, 7.477, 24.4], [10.458, 9.605, 19.436], [10.279, 5.8, 18.728], [9.965, 9.224, 24.019], [3.462, 5.728, 22.443], [0.935, 2.227, 22.63], [6.181, 9.227, 22.631], [2.291, 4.048, 20.81], [9.967, 2.226, 24.02], [9.256, 2.26, 17.185], [1.454, 0.47, 18.721], [5.868, 0.476, 24.451], [3.693, 2.247, 20.301], [8.675, 0.477, 24.384], [11.116, 0.476, 24.448], [0.921, 7.559, 19.216], [2.373, 9.052, 18.872], [8.678, 3.978, 24.397], [7.457, 7.503, 20.765], [7.298, 0.476, 22.919], [8.709, 2.234, 22.436], [8.782, 9.128, 20.368], [0.938, 5.728, 22.635], [11.12, 3.974, 24.45], [7.957, 8.496, 18.515], [2.052, 0.476, 22.926], [9.967, 5.724, 24.022], [10.274, 1.764, 19.16], [7.475, 3.968, 20.795], [7.301, 7.476, 22.918], [4.986, 5.747, 18.653], [3.592, 5.735, 20.29], [4.812, 3.976, 20.543], [5.112, 8.907, 18.484], [3.46, 2.222, 22.444], [8.902, 5.717, 20.252], [6.183, 2.227, 22.631], [8.772, 2.324, 20.351], [10.711, 8.109, 17.181], [8.55, 2.502, 13.56], [7.414, 6.095, 14.798], [2.675, 0.394, 17.089], [9.332, 6.681, 14.246], [3.011, 5.678, 15.474], [5.053, 5.801, 15.706], [0.548, 5.704, 15.974], [7.887, 0.516, 17.042], [5.115, 0.544, 17.306], [7.912, 2.85, 18.573], [9.187, 9.513, 17.241], [2.908, 5.649, 13.425], [7.503, 5.716, 18.783], [0.516, 1.521, 14.168], [1.627, 10.022, 15.072], [9.991, 7.434, 20.629], [3.785, 0.475, 14.348], [2.317, 2.379, 18.878]]}, "run_times": ["melt and quench of 2 cells with the learned potential PET-MAD, 64 runs (162 atoms): 2,187 to 12,971 s each on 4 vCPUs (AMD EPYC, Intel Xeon).", "r²SCAN relaxation, 117 runs (162 atoms): 395 to 4,771 s each on 16 vCPUs (AMD EPYC, Intel Xeon).", "HSE06 single point (162 atoms): 1,364 s on 16 vCPUs (AMD EPYC)."]}